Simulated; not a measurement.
{"material": "Pm-3m TmMg(111) on P6₃/mmc Zr₃Al₃C₅(0001)", "family": "joints between two conductors", "design": {"substrate": "Zr3Al3C5", "film": "TmMg", "fit": 1}, "method": "One abrupt interface between two stoichiometric slabs in vacuum, at 0 K, with the film strained to the substrate. Indices are on the axes of each space group's standard setting. Each crystal was relaxed beforehand in r²SCAN+rVV10 in VASP. The learned potential PET-MAD ranked its faces and endings, and with D3 chose the arrangement, and but for magnetic metals and some other magnets set the film's thinning and inner displacements and each slab's far face, which DFT holds as they are. r²SCAN+rVV10 in our DFT code (PAW, 480 eV, dipole correction) relaxed up to 6 Å on each side of the interface, and the same atoms of each slab alone, for up to three pairs of endings. The values are those of the pair with the highest work of separation less the cost of its two cuts, which is the potential's less what the bare slabs gain in DFT.", "check_against_measurements": {"summary": "The works were compared with published values for 30 pairs. The 6 pairs of solid elements, whose values rest on estimated surface energies, were 0.27 J/m² off (root mean square), but the 24 of a metal on a carbide, nitride or boride, mostly measured as liquid drops and then raised by 28% (the median by which the solid metals' calculated surface energies exceed their liquids' measured surface tensions), were 1.3 J/m² too high on average, and their differences hardly beat predicting none (1.15 against 1.26 J/m²). The work functions of 41 faces, nearly all of elements, were 0.31 eV off, and 0.11 eV too low on average. Works between other compounds, and the distance, are unchecked. About a fifth of the library was added after this comparison: most of its magnets, ordered alloys and semimetals, every crystal of over 24 atoms, and those with Pr, Nd or a noble gas.", "properties": {"work of separation": {"bar": "missed, with an error in a change of 1.18 J/m², against a bar of 0.45 and 1.44 for predicting no change", "least_change_taken_as_resolved": "1.45 J/m²"}, "contact potential": {"bar": "missed, with an error in a change of 0.41 eV, against a bar of 0.30 and 0.82 for predicting no change", "least_change_taken_as_resolved": "0.45 eV"}}}, "known_limit": "Where our DFT code holds a lanthanide's 4f shell in the core, it uses pslibrary's PAW files with an added f projector. That projector was set by agreement with VASP, so a repeat in VASP isn't wholly independent.", "warnings": ["The 4f electrons of Tm are held in the core, as for a trivalent atom, by pslibrary's PAW files with an added f projector that was set by agreement with VASP.", "Nothing tests how far the two crystals would react in time, or whether this interface could be grown. Other faces, endings or oxygen contents can give very different values."], "caution": "Some of these results are doubtful; see the notes after them.", "substrate": {"formula": "Zr3Al3C5", "space_group": "P6_3/mmc", "lattice_lengths_A": [3.344, 3.344, 27.586], "face": "(0001)", "cells_in_the_ending": 1, "outer_planes_before_relaxing": "Al, C at 0.7 Å, Zr at 2.3 Å", "on_the_relaxed_bare_face": "each element's outermost atom lies at a depth of 0.0 Å for Al, 0.5 Å for C and 2.2 Å for Zr", "bare_work_function_eV": 2.8}, "film": {"formula": "TmMg", "space_group": "Pm-3m", "lattice_lengths_A": [3.736, 3.736, 3.736], "face": "(111)", "cells_in_the_ending": 1, "outer_planes_before_relaxing": "Mg, Tm at 1.1 Å, Mg at 2.2 Å", "on_the_relaxed_bare_face": "each element's outermost atom lies at a depth of 0.0 Å for Mg and 1.2 Å for Tm", "note": "The lattice lengths are the unstrained crystal's, and the bare levels the strained film's.", "bare_work_function_eV": 3.76}, "fit": "3 cells of TmMg(111) on 7 of Zr₃Al₃C₅(0001), with [11-2] along [5-4-10], in 67.8 Å² and 113 atoms; the film is strained by −3.3% and −3.3% in the plane and +1.1% along its normal", "values": {"work_of_separation_J_per_m2": 2.4, "shortest_distance_across_A": 2.78, "contact_potential_eV": 0.96}, "standard_errors": {"work_of_separation_J_per_m2": 0.02, "contact_potential_eV": 0.83, "shortest_distance_across_A": 0.17}, "definitions": {"work_of_separation_J_per_m2": "The energy to part the interface into two relaxed slabs, with the film still strained.", "shortest_distance_across_A": "The shortest distance between an atom of the substrate and one of the film.", "contact_potential_eV": "The film's work function less the substrate's, on the bare faces that join.", "standard_errors": "Rough allowances for tied endings, a field in a slab, charge in r²SCAN's bands or a semimetal's gap on the k-mesh. They aren't statistical, and leave out the method's own error."}, "search": ["the learned potential PET-MAD, with D3's dispersion, relaxed 64 placings of 4 pairs of endings, and has a work of separation of 2.44 J/m² for this one", "Zr₃Al₃C₅ ends, before relaxing and in one cell of its face, in Al, C at 0.7 Å, Zr at 2.3 Å", "TmMg ends, before relaxing and in one cell of its face, in Mg, Tm at 1.1 Å, Mg at 2.2 Å", "the potential has no spin, and was given Y in place of Tm"], "other_endings": ["in the same DFT with Zr₃Al₃C₅ ending in AlC, Al at 2.0 Å, C at 2.7 Å, which ranks 0.05 J/m² behind: contact potential −0.70 eV and work of separation 2.36 J/m², with a bare work function of 4.46 eV for Zr₃Al₃C₅ and Mg–C nearest across (its joined cell's furthest atom, of Tm, moved 1.06 Å)", "in the same DFT with Zr₃Al₃C₅ ending in AlC, Al at 2.0 Å, C at 2.7 Å and TmMg ending in Tm, Mg at 1.1 Å, Tm at 2.2 Å, which ranks 0.14 J/m² behind: contact potential −1.69 eV and work of separation 2.27 J/m², with a bare work function of 4.46 eV for Zr₃Al₃C₅, a bare work function of 2.78 eV for TmMg and Mg–C nearest across (its joined cell's furthest atom, of Mg, moved 1.11 Å)", "another pair of endings ties with the first, in this ranking or in the potential's alone, so its values could have come first"], "bonding": "shortest distance across 2.78 Å (Mg–C, the film's atom first); contacts within 1.17 times their covalent radii and 0.7 Å of both atoms' shortest: Mg–Al 13.3 per nm² at 2.79–2.93 Å, Tm–Al 13.3 per nm² at 3.05–3.19 Å", "structure": {"cell_A": [[-1.672, 8.689, 0.0], [-6.689, -5.792, 0.0], [0.0, 0.0, 40.32]], "symbols": "Al C Al C Zr C Zr C Zr C Al Al C Al C Zr C Zr C Zr C Al Al C Al C Zr C Zr C Zr C Al Al C Al C Zr C Zr C Zr C Al Al C Al C Zr C Zr C Zr C Al Al C Al C Zr C Zr C Zr C Al Al C Al C Zr C Zr C Zr C Al Tm Mg Tm Mg Tm Mg Tm Mg Tm Mg Tm Mg Tm Mg Tm Mg Tm Mg Tm Mg Tm Mg Tm Mg Tm Mg Tm Mg Tm Mg Tm Mg Tm Mg Tm Mg", "substrate_atoms": 77, "positions_from_the_learned_potential_A": [[-5.02, -2.9, 7.0], [-3.35, -1.93, 7.2], [-3.34, -1.93, 9.16], [-5.02, -2.9, 10.04], [-5.02, -0.97, 11.47], [-3.34, -1.93, 12.72], [-5.02, -2.89, 14.12], [-5.02, -0.97, 15.5], [-3.34, -1.93, 16.78], [-5.02, -2.89, 18.35], [-4.99, -0.95, 19.04], [-6.69, -0.0, 7.0], [-5.02, 0.96, 7.2], [-5.01, 0.97, 9.16], [-6.69, 0.0, 10.04], [-6.69, 1.93, 11.47], [-5.02, 0.97, 12.72], [-6.69, 0.0, 14.12], [-6.69, 1.94, 15.5], [-5.02, 0.96, 16.78], [-6.69, 0.0, 18.29], [-6.68, 1.96, 19.07], [-3.35, -0.0, 7.0], [-1.68, 0.96, 7.2], [-1.67, 0.97, 9.16], [-3.34, 0.0, 10.04], [-3.34, 1.93, 11.47], [-1.67, 0.97, 12.72], [-3.34, 0.0, 14.12], [-3.35, 1.93, 15.5], [-1.68, 0.97, 16.78], [-3.34, 0.0, 18.23], [-3.35, 1.9, 19.04], [-5.02, 2.89, 7.0], [-3.35, 3.86, 7.2], [-3.34, 3.86, 9.16], [-5.02, 2.9, 10.04], [-5.02, 4.83, 11.47], [-3.34, 3.86, 12.72], [-5.02, 2.9, 14.12], [-5.02, 4.82, 15.5], [-3.35, 3.86, 16.78], [-5.01, 2.9, 18.35], [-5.04, 4.82, 19.07], [-0.0, -0.0, 7.0], [-6.69, 3.86, 7.2], [-6.69, 3.86, 9.16], [-6.69, -5.79, 10.04], [-6.69, -3.86, 11.47], [-6.69, 3.86, 12.72], [-0.0, 0.0, 14.12], [-6.68, -3.86, 15.5], [-6.69, 3.86, 16.78], [-1.68, 8.68, 18.35], [-6.67, -3.88, 19.07], [-1.68, 2.89, 7.0], [-6.69, -1.93, 7.2], [-6.69, -1.93, 9.16], [-1.67, 2.9, 10.04], [-1.67, 4.83, 11.47], [-6.69, -1.93, 12.72], [-1.67, 2.9, 14.12], [-1.67, 4.83, 15.5], [-6.69, -1.94, 16.78], [-1.67, 2.89, 18.29], [-1.67, 4.83, 19.01], [-3.35, 5.79, 7.0], [-1.68, 6.76, 7.2], [-1.67, 6.76, 9.16], [-3.34, 5.79, 10.04], [-1.67, -0.97, 11.47], [-1.67, 6.76, 12.72], [-3.34, 5.79, 14.12], [-1.67, -0.96, 15.5], [-1.67, 6.76, 16.79], [-3.35, 5.79, 18.29], [-1.7, -0.95, 19.04], [-1.67, 4.82, 33.32], [-5.57, -1.94, 32.14], [-1.11, 1.92, 31.16], [-1.67, 4.82, 30.04], [-5.57, -1.93, 28.85], [-1.11, 1.93, 27.76], [-1.67, 4.83, 26.67], [-5.75, -2.16, 25.36], [-1.55, 1.66, 24.2], [-1.67, 4.83, 23.38], [-5.15, -2.76, 21.53], [-1.64, 2.81, 21.08], [-3.34, -0.01, 33.32], [-2.23, 7.72, 32.14], [-4.46, 5.78, 31.16], [-3.34, -0.0, 30.04], [-2.23, 7.72, 28.85], [-4.46, 5.79, 27.76], [-3.34, -0.0, 26.67], [-1.93, 7.67, 25.36], [-2.8, -2.37, 24.2], [-3.34, -0.0, 21.34], [-1.71, 8.5, 21.54], [-3.43, 5.8, 21.08], [-6.69, 3.85, 33.32], [-3.9, 2.89, 32.14], [-6.13, 0.96, 31.16], [-6.68, 3.86, 30.04], [-3.9, 2.89, 28.85], [-6.13, 0.96, 27.76], [-6.68, 3.86, 26.67], [-4.0, 3.17, 25.36], [-5.67, 0.72, 24.2], [-6.68, 3.87, 23.8], [-4.84, 2.94, 21.53], [-6.63, 0.06, 21.08]], "relaxed_positions_A": [[-5.02, -2.9, 7.0], [-3.35, -1.93, 7.2], [-3.34, -1.93, 9.16], [-5.02, -2.9, 10.04], [-5.02, -0.97, 11.47], [-3.34, -1.93, 12.72], [-5.01, -2.89, 14.11], [-5.01, -0.97, 15.5], [-3.33, -1.93, 16.76], [-5.01, -2.88, 18.35], [-4.97, -0.95, 19.04], [-6.69, -0.0, 7.0], [-5.02, 0.96, 7.2], [-5.01, 0.97, 9.16], [-6.69, 0.0, 10.04], [-6.69, 1.93, 11.47], [-5.02, 0.97, 12.72], [-6.68, 0.0, 14.11], [-6.69, 1.94, 15.5], [-5.01, 0.96, 16.77], [-6.68, 0.01, 18.32], [-6.68, 1.97, 19.07], [-3.35, -0.0, 7.0], [-1.68, 0.96, 7.2], [-1.67, 0.97, 9.16], [-3.34, 0.0, 10.04], [-3.34, 1.93, 11.47], [-1.67, 0.97, 12.72], [-3.34, 0.0, 14.11], [-3.34, 1.93, 15.49], [-1.67, 0.97, 16.77], [-3.34, -0.0, 18.24], [-3.34, 1.89, 19.04], [-5.02, 2.89, 7.0], [-3.35, 3.86, 7.2], [-3.34, 3.86, 9.16], [-5.02, 2.9, 10.04], [-5.02, 4.83, 11.47], [-3.34, 3.86, 12.72], [-5.01, 2.9, 14.11], [-5.01, 4.82, 15.5], [-3.34, 3.86, 16.77], [-4.99, 2.89, 18.35], [-5.05, 4.82, 19.07], [-0.0, -0.0, 7.0], [-6.69, 3.86, 7.2], [-6.69, 3.86, 9.16], [-6.69, -5.79, 10.04], [-6.69, -3.86, 11.47], [-6.69, 3.86, 12.72], [0.0, 0.0, 14.11], [-6.68, -3.86, 15.5], [-6.68, 3.86, 16.76], [-1.68, 8.68, 18.34], [-6.66, -3.89, 19.07], [-1.68, 2.89, 7.0], [-6.69, -1.93, 7.2], [-6.69, -1.93, 9.16], [-1.67, 2.9, 10.04], [-1.67, 4.83, 11.47], [-6.69, -1.93, 12.72], [-1.67, 2.9, 14.11], [-1.67, 4.83, 15.5], [-6.68, -1.94, 16.77], [-1.66, 2.89, 18.31], [-1.66, 4.82, 19.01], [-3.35, 5.79, 7.0], [-1.68, 6.76, 7.2], [-1.67, 6.76, 9.16], [-3.34, 5.79, 10.04], [-1.67, -0.97, 11.47], [-1.67, 6.76, 12.72], [-3.34, 5.79, 14.11], [-1.66, -0.97, 15.5], [-1.67, 6.76, 16.77], [-3.34, 5.8, 18.32], [-1.7, -0.94, 19.04], [-1.69, 4.85, 33.21], [-5.58, -1.91, 32.02], [-1.13, 1.95, 31.05], [-1.68, 4.85, 29.92], [-5.58, -1.91, 28.74], [-1.12, 1.96, 27.65], [-1.68, 4.85, 26.56], [-5.78, -2.1, 25.25], [-1.5, 1.66, 24.22], [-1.67, 4.85, 23.38], [-5.13, -2.82, 21.49], [-1.64, 2.8, 21.13], [-3.36, 0.02, 33.21], [-2.24, 7.74, 32.02], [-4.47, 5.81, 31.05], [-3.35, 0.02, 29.92], [-2.24, 7.75, 28.74], [-4.47, 5.82, 27.65], [-3.35, 0.03, 26.56], [-1.93, 7.66, 25.25], [-2.83, -2.37, 24.17], [-3.34, -0.01, 21.54], [-1.67, 8.56, 21.51], [-3.43, 5.84, 21.1], [-6.7, 3.88, 33.21], [-3.91, 2.92, 32.02], [-6.14, 0.98, 31.05], [-6.7, 3.89, 29.92], [-3.91, 2.92, 28.74], [-6.14, 0.99, 27.65], [-6.7, 3.89, 26.56], [-3.98, 3.21, 25.25], [-5.68, 0.8, 24.18], [-6.66, 3.88, 23.73], [-4.87, 2.97, 21.5], [-6.62, 0.08, 21.11]], "largest_force_eV_per_A": 0.047}, "notes_on_the_results": {"warnings": ["Zr₃Al₃C₅ has few states at its Fermi level, which its faces, strain or doping can therefore move, and it's calculated without spin–orbit coupling.", "The joined cell has rearranged, moving an atom of Mg in TmMg by 1.7 Å, and another search could end elsewhere.", "In the joined cell, through much of the slab of TmMg, some distances between neighbours have changed by about 0.4 Å beyond any strain, so it may no longer have the structure that is named."]}, "run_times": ["structure search with the learned potential PET-MAD and D3 (113 atoms): 254 s on 16 vCPUs (AMD EPYC).", "r²SCAN+rVV10 relaxation of a slab in our DFT code, 7 runs (36 to 113 atoms): 77 to 305 s each on 16 vCPUs (Intel Xeon).", "r²SCAN+rVV10 single point of a slab in our DFT code, 3 runs (113 atoms): 210 to 378 s each on 60 vCPUs (AMD EPYC, Intel Xeon).", "r²SCAN+rVV10 single point of a slab in our DFT code, 4 runs (36 to 77 atoms): 128 to 396 s each on 16 vCPUs (Intel Xeon)."]}